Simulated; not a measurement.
{"formula": "LaRhAs", "space_group": "P-6m2", "property": "orbital make-up of the electronic states", "method": {"name": "r²SCAN, with Löwdin's projections of the states", "program": "our DFT code", "known_error": "In our tests on 61 crystals, our DFT code and VASP agreed within 0.05 eV on a centre and 1 point on a share nine times in ten, but another choice of orbitals often changes a share by 10 to 60% of itself, and typically moves a centre by 0.1 eV, or by 0.3 for an early metal's d and 0.7 for a metal's p."}, "notes": ["Our DFT code projects the states on free atoms' orbitals, made orthogonal by Löwdin's method, and our own script averages over energy, so counts and shares are approximate.", "A shell's centre is the mean energy of the middle 80% of its filled states, over all its element's atoms, and its marks are the means around their 10% and 90% points. Its count includes its share of the bonds, so a formally empty shell has one too.", "Energies are from the Fermi level, and states are counted down to −12 eV, or −17 for La 5d, As 4s and As 4p. A shell may have gaps between its marks, so its centre is a mean and needn't be a level. Weight in a distant band can pull a mark far out, and the centre too.", "Densities of states are of both spins, and are converged to about 5%, except beside narrow peaks and in dips. Those at the Fermi level are averaged over about 0.1 eV, so beside a steep edge they take in its tail.", "The rest of the states lies in shells that aren't named, such as most elements' outer s, or in no orbital, as between the atoms. Most metals' empty p shells aren't projected on, so their neighbours' counts and shares take in part of that weight.", "The d shell of La is wide enough to take in part of the neighbours' states, so its weight in the filled states and at the Fermi level can be too high.", "The f shell of La is empty in the free atom, so its count is mixed in from other states, and its weight in the filled states and at the Fermi level depends much on the projection."], "structure": {"cell": {"a": 4.277, "c": 4.18}, "sites": [["La", "1a", 0, 0, 0], ["Rh", "1d", "1/3", "2/3", 0.5], ["As", "1f", "2/3", "1/3", 0.5]], "relaxed_in": "r²SCAN", "starting_structure": "a calculated one from the Alexandria database"}, "values": {"filled_shells": {"La 5d": {"electrons_per_atom": 1.9, "centre_eV": null, "lower_mark_eV": null, "upper_mark_eV": -0.4}, "La 4f": {"electrons_per_atom": 0.2, "centre_eV": -1.53, "lower_mark_eV": -4.2, "upper_mark_eV": -0.2}, "Rh 4d": {"electrons_per_atom": 8.4, "centre_eV": -2.13, "lower_mark_eV": -4.1, "upper_mark_eV": -0.6}, "As 4s": {"electrons_per_atom": 1.5, "centre_eV": -11.1, "lower_mark_eV": -11.4, "upper_mark_eV": -8.5}, "As 4p": {"electrons_per_atom": 3.6, "centre_eV": -3.25, "lower_mark_eV": -4.7, "upper_mark_eV": -0.5}}, "states_at_the_fermi_level_per_eV_per_atom": 0.65, "mean_states_per_eV_per_atom_in_ranges_from_the_fermi_level": {"−1.5 to 0 eV": 0.96, "−0.3 to 0 eV": 0.81, "0 to 0.3 eV": 0.53, "0 to 1.5 eV": 0.53}, "shares_at_the_fermi_level_percent": {"Rh 4d": 42, "As 4p": 27, "La 5d": 21, "La 4f": 4, "As 4s": 1, "the rest": 5}, "states_at_the_fermi_level_per_eV_per_atom_of_its_element": {"La 5d": 0.42, "La 4f": 0.085, "Rh 4d": 0.82, "As 4s": 0.023, "As 4p": 0.52}}, "ground_state": {"method": "r²SCAN", "program": "our DFT code", "energy_above_hull_meV_per_atom": 34, "magnetic_order": "none"}, "notes_on_the_results": {"notes": ["Part of La 5d lies far down, among the s bands, which pull its lower mark down to −7.8 eV, and can pull its centre too, which comes out at −2.50 eV, so neither is given as a value.", "Within 1.5 eV of the Fermi level the density of states, per eV and atom and averaged over about 0.1 eV, is highest (1.42) at −1.15 eV. It stays above half of that from −2.43 to −0.98 eV, which reaches beyond those 1.5 eV. Within 1.5 eV of the Fermi level it is lowest (0.32) at +0.45 eV.", "The remaining notes are on the crystal's structure and ground state.", "The crystal lies 34 meV per atom above another structure of this formula, a measured one (COD 1532308) in space group I4_1md."]}, "run_times": {"this_property": ["Our DFT code, r²SCAN single point with density of states (3 atoms, 900 k-points, 5,184-point k-mesh for the density of states): 35 s on 4 vCPUs (Intel Xeon)."]}}